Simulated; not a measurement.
{"formula": "PtBi2S", "space_group": "R-3m", "property": "plasma frequency and Fermi velocity", "method": {"name": "r²SCAN", "program": "The DFT code and BoltzTraP2 26.3.1", "known_error": "In our tests on 28 metals, its plasma frequencies missed the measured ones by 13% in the median and were mostly too high, most of all in the magnets Fe and FeSn, at 1.7 and 2.6 times the measured."}, "notes": ["BoltzTraP2 interpolated the bands from 264 irreducible k-points. The sums over the Fermi surface are at 300 K, without spin–orbit coupling. The plasma frequency is Drude's, unscreened. All electrons are taken to have one mean free path λ, which isn't calculated. Correlations that make electrons heavier are left out."], "structure": {"cell": {"a": 3.909, "c": 21.789}, "sites": [["Pt", "3a", 0, 0, 0], ["Bi", "6c", 0, 0, 0.256], ["S", "3b", 0, 0, 0.5]], "relaxed_in": "r²SCAN", "starting_structure": "a calculated one from the Alexandria database"}, "values": {"plasma_frequency_eV": 6.76, "rms_fermi_velocity_1e5_m_per_s": 10.2, "resistivity_times_mean_free_path_1e-16_ohm_m2": 11.5, "lowest_plasma_frequency_eV": 6.5, "highest_plasma_frequency_eV": 6.89, "resistivity_times_mean_free_path_along_best_axis_1e-16_ohm_m2": 11.3, "resistivity_times_mean_free_path_along_worst_axis_1e-16_ohm_m2": 11.7}, "ground_state": {"method": "r²SCAN", "program": "dft", "energy_above_hull_meV_per_atom": 134, "magnetic_order": "none"}, "notes_on_the_results": {"notes": ["The plasma frequency is 6.89 eV in the ab plane and 6.50 along c, with a root mean square of 6.76. On their own k-mesh, these sums have 0.41 states per eV and atom at the Fermi level.", "The resistivity times λ is 11.3 × 10⁻¹⁶ Ω m² in the ab plane and 11.7 along c, with a harmonic mean of 11.5."]}, "run_times": {"this_property": ["r²SCAN single point with band energies, 3 runs (4 atoms, 500 k-points): from 13 s (bands at 98 k-points) to 21 s (bands at 320 k-points) on 4 vCPUs (Intel Xeon), summing to 52 s.", "BoltzTraP2, band interpolation and Boltzmann transport, 2 runs (4 atoms, 4 bands): 12 s (264 irreducible k-points) and 13 s (98 irreducible k-points) on 4 vCPUs (AMD EPYC).", "Together these used 5.1 vCPU-minutes."]}}